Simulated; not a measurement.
{"formula": "C10H20Cl2N4Pd", "space_group": "P2_1/c", "property": "relaxed structure and formation energy", "method": {"name": "r²SCAN+rVV10", "program": "dft", "known_error": "On molecular and organic crystals with hydrogen in our tests, none with a Hubbard U, it put 14 formation energies 0.1 eV per atom below their measured enthalpies, and made volumes 5% too small, on average. Its competing phases and elements may have used any of our builds. Put on one zero, their energies agreed within 0.13 meV per atom in nine of ten, but about one magnetic run in fifty ended in another state."}, "notes": ["The hull is built from a list of measured and predicted phases of these elements, in the same method. Most of those were relaxed by a learned potential and then loosely by DFT, which in a few left the potential's cell as it was.", "In our tests the cohesive energies of 22 transition metals missed by 0.4 eV per atom on average, and a compound carries its elements' errors in proportion.", "The formation energy leaves out zero-point energy, which matters with so much hydrogen.", "The cohesive energy is relative to free atoms, and not to free molecules.", "An organic compound can lie far above the hull and still keep, since its bonds change only over high barriers.", "The groups are judged by their atoms' distances, and leave out bonds to metals.", "A label such as N1 counts that element's sites, in the structure's order.", "The formation energy is relative to N₂ molecules, H₂ molecules, fcc Pd (ferromagnetic in r²SCAN+rVV10, unlike the real metal; the moments lower that metal by about 10 meV per Pd atom), graphite and Cl₂ molecules.", "Our list of phases has no other structure of this formula, so none was compared.", "In a crystal of molecules, the gap in r²SCAN+rVV10 was typically 35 to 45% narrower than by G₀W₀ in our tests."], "structure": {"cell": {"a": 7.761, "b": 8.443, "c": 11.653, "beta": 118.14}, "sites": [["N", "4e", 0.1492, 0.0949, 0.1808], ["N", "4e", 0.2711, 0.1777, 0.8115], ["H", "4e", 0.0647, 0.1121, 0.3845], ["H", "4e", 0.1312, 0.6108, 0.774], ["H", "4e", 0.1343, 0.1793, 0.6121], ["H", "4e", 0.2778, 0.0122, 0.4962], ["H", "4e", 0.2672, 0.5544, 0.3735], ["H", "4e", 0.2646, 0.5375, 0.2206], ["H", "4e", 0.2966, 0.1814, 0.9959], ["H", "4e", 0.3697, 0.5434, 0.8238], ["H", "4e", 0.4836, 0.0011, 0.8658], ["H", "4e", 0.4874, 0.2202, 0.4817], ["Pd", "2a", 0, 0, 0], ["C", "4e", 0.1836, 0.2465, 0.1977], ["C", "4e", 0.2209, 0.5043, 0.7974], ["C", "4e", 0.2163, 0.0859, 0.4089], ["C", "4e", 0.3244, 0.0121, 0.8182], ["C", "4e", 0.3292, 0.2397, 0.434], ["Cl", "4e", 0.2113, 0.7142, 0.5659]], "relaxed_in": "r²SCAN+rVV10", "before_relaxation": {"source": "a measured one from the Crystallography Open Database", "space_group": "P2_1/c", "cell": {"a": 8.032, "b": 8.366, "c": 11.846, "beta": 117.13}, "sites": [["N", "4e", 0.1448, 0.0944, 0.1757], ["N", "4e", 0.2728, 0.1782, 0.8043], ["H", "4e", 0.0834, 0.1158, 0.3821], ["H", "4e", 0.1278, 0.6003, 0.7724], ["H", "4e", 0.1445, 0.1907, 0.6192], ["H", "4e", 0.2661, 0.0197, 0.478], ["H", "4e", 0.2716, 0.5505, 0.355], ["H", "4e", 0.2806, 0.5306, 0.2235], ["H", "4e", 0.3102, 0.1928, 0.9847], ["H", "4e", 0.3386, 0.5455, 0.8129], ["H", "4e", 0.4629, 0.0022, 0.8547], ["H", "4e", 0.4631, 0.2092, 0.4611], ["Pd", "2a", 0, 0, 0], ["C", "4e", 0.1836, 0.2456, 0.1933], ["C", "4e", 0.2109, 0.5064, 0.7902], ["C", "4e", 0.213, 0.087, 0.4008], ["C", "4e", 0.3263, 0.0112, 0.8098], ["C", "4e", 0.3289, 0.2374, 0.424], ["Cl", "4e", 0.2059, 0.7117, 0.5574]]}}, "values": {"formation_energy_eV_per_atom": -0.199, "energy_above_hull_meV_per_atom": 161, "cohesive_energy_eV_per_atom": 4.25, "band_gap_eV": 2.3, "gap_is_direct": true, "least_direct_gap_eV": 2.3, "density_g_per_cm3": 1.84, "volume_Å3_per_atom": 9.1, "magnetic_order": "none", "covalent_groups_of_non_metals_per_formula_unit": {"C5H10N2": 2}, "dimensions_of_bonding": 0, "is_polar": false, "nearest_neighbours_Å": {"H–C": 1.08, "N–C": 1.3, "N–Pd": 2.03, "Pd–Cl": 2.32}, "neighbours": {"N1": "2 C at 1.30 and 1.46 Å (117° apart) and 1 Pd at 2.03 Å", "N2": "3 C (1 at 1.33, 1 at 1.45 and 1 at 1.46 Å)", "H1, H2, H3, H4, H5, H6, H7, H8, H9 and H10": "1 C at 1.08 to 1.10 Å", "Pd": "2 N at 2.03 Å (180° apart) and 2 Cl at 2.32 Å [PdN₂Cl₂ square]", "C1": "1 H at 1.08 Å and 2 N at 1.30 and 1.33 Å (N–C–N 126°)", "C2 and C5": "2 H at 1.09 to 1.10 Å (107 to 108° apart), 1 N at 1.46 Å and 1 C at 1.52 Å (N–C–C 110 to 111°)", "C3": "2 H at 1.09 Å (107° apart) and 2 C at 1.52 Å (C–C–C 110°)", "C4": "3 H at 1.09 Å and 1 N at 1.45 Å", "Cl": "1 Pd at 2.32 Å"}, "lowest_mixture_of_other_formulas": [{"formula": "NH4Cl", "space_group": "P-43m", "share_of_atoms": 0.324, "formation_energy_eV_per_atom": -0.706, "structure_is_from": "the Materials Project"}, {"formula": "C", "share_of_atoms": 0.23}, {"formula": "NH3", "space_group": "P2_13", "share_of_atoms": 0.216, "formation_energy_eV_per_atom": -0.365, "structure_is_from": "the Materials Project"}, {"formula": "CH4", "space_group": "I-43m", "share_of_atoms": 0.203, "formation_energy_eV_per_atom": -0.258, "structure_is_from": "the Materials Project"}, {"formula": "Pd", "share_of_atoms": 0.027}], "energy_above_that_mixture_meV_per_atom": 161}, "measured": ["Measured at 150 K: a = 8.032 Å, b = 8.366 Å, c = 11.846 Å and β = 117.13° (Chang and Lee, Acta Crystallographica E, 2007; COD 2211734). The relaxed volume is 5.0% smaller. In the measured cell, the relaxed fractional coordinates put every atom but H within 0.12 Å of its measured place, and every H within 0.25 Å. A measured place of H is often rough, above all where it was found with X-rays, which hardly see H and put it too near the atom that it is bonded to."], "notes_on_the_results": {"notes": ["DFT reaches this structure both by itself and after a learned potential has taken the relaxation's first steps. No distortion of lower symmetry was looked for, except any that an order of spins or orbitals brings, so the crystal may be unstable against one.", "The strongest bonds, judged by their lengths, form separate PdC₁₀N₄H₂₀Cl₂ groups, and the shortest contact between those is H–H at 2.30 Å. Between atoms other than H it is N–Cl at 3.59 Å.", "No moments survive from a start with parallel spins.", "The band gap is direct, at Γ. The conduction bands are as low at a point near k = (0.13, 0, 0.2), to within 0.01 eV. Here k is in the reciprocal axes of the conventional cell."]}, "run_times": {"relaxation_and_ground_state": ["The learned potential PET-MAD, first guess at the structure, which DFT may not use (74 atoms): 27 s on 4 vCPUs (Intel Xeon).", "r²SCAN+rVV10 single point, 2 runs (74 atoms, 18 k-points, spin-polarised): 19 to 27 s each on 16 vCPUs (Intel Xeon).", "r²SCAN+rVV10 relaxation, 4 runs (74 atoms): from 14 s (18 k-points, 2 steps) to 80 s (18 k-points, 13 steps) on 16 vCPUs (Intel Xeon), summing to 2.7 min.", "r²SCAN+rVV10 single point with band energies, 2 runs (74 atoms, 18 k-points): 26 s (bands at 21 k-points) and 73 s (bands at 69 k-points) on 16 vCPUs (Intel Xeon).", "Together these used 84 vCPU-minutes."]}}